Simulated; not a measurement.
{"material": "amorphous SiO₂/largely crystalline HfO₂ with an oxide layer of 50% Mg and 50% W, at 3.6×10¹⁴ cations/cm²", "family": "thinner and thicker dipole layers between amorphous silica and largely crystalline hafnia", "design": {"dopant": "Mg", "codopant": "W", "share": 50, "cations": 4}, "added_cations_1e14_per_cm2": {"Mg": 1.81, "W": 1.81}, "method": "Learned potentials made this structure. NEP89 quenched the two films, and PET-MAD relaxed them, and then, with every mass set to 25 u, melted the middle of the stack at 5000 K, held it at 3200 K for 4.5 ps, cooled it to 1400 K in 9 ps and then to 100 K, and relaxed it. r²SCAN at 500 eV (PAW, Γ point, dipole correction) then relaxed it for up to 12 steps, towards 0.12 eV/Å. Atoms tagged 0 stayed where the potentials put them, and those tagged 2 moved as one body. The undoped stacks' and crystalline oxides' values were calculated beforehand in the DFT code, with the same PAW files. A threshold shift is the vacuum step of a blank, which is the same stack with a layer of HfO₂, less this stack's. The blank's layer has as many cations as this one. What HSE06 adds to the blank is taken from a blank with eight. No cell was tested for whether bonds still join the silica to the hafnia.", "check_against_measurements": "At this dose the method failed its check. With La, Al and Y, mean shifts from the blank were 0.165 V off, where predicting no shift gives 0.166, though the three came out in the measured order. From the stack with no layer, which wasn't the check's zero, they were 0.05 V off. The measured values were interpolated or scaled from other doses, and the other elements and quantities are unchecked at this one. Measured with Mg alone, in other stacks: −0.2 V (Ritzenthaler et al., ICICDT 2015) and −0.5 V (Sato et al., VLSI Symposium 2008), both at unknown doses. No measured shift was compared for W.", "limits": "There is no silicon channel, gate metal or fixed charge, and the layer was put at the interface by hand. The potentials have no explicit long-range electrostatics. PET-MAD's energies favour large dipoles more than r²SCAN's do, so it probably exaggerates differences between layers. The slab's free faces can set its gap. The melt's height is fixed by an assumed volume for each oxide, which the added thickness mostly repeats.", "note": "This is one small glass. Its step scatters from glass to glass by 0.6 to 1.2 V, depending on the layer, so only the mean of many is a prediction. A state's shares are as the DFT code divides it among the atoms, and another division would give other shares.", "zero_of_the_shifts": "The blank only adds HfO₂ to HfO₂, which should shift nothing, yet its vacuum step lies 0.21 ± 0.05 V from that of the stack with no layer, for an unknown cause. So the zero of these shifts is unsure by about that much, and those from the blank were mostly more negative than the measured ones.", "threshold_shift_of_all_cells_V": {"mean": -0.209, "standard_error": 0.069, "cells": 128, "mean_from_the_stack_with_no_layer": 0.004}, "r2SCAN": {"vacuum_step_hafnia_less_silica_eV": -0.743, "slab_gap_eV": 3.266, "highest_filled_state_shares": {"Si": 0.0, "O": 0.95, "Hf": 0.05, "Mg": 0.0, "W": 0.0}, "lowest_empty_state_shares": {"Si": 0.0, "O": 0.38, "Hf": 0.07, "Mg": 0.0, "W": 0.55}, "threshold_shift_V": -0.788, "largest_force_left_eV_per_angstrom": 0.074, "dopants": {"Mg": {"effective_coordination_number": 4.16, "oxygen_bond_angstrom": 1.995, "share_of_its_oxygens_on_Si": 0.33, "share_of_its_oxygens_on_Hf": 0.78}, "W": {"effective_coordination_number": 5.04, "oxygen_bond_angstrom": 1.864, "share_of_its_oxygens_on_Si": 0.0, "share_of_its_oxygens_on_Hf": 0.82}}, "Si_O_Si_bridges": 44, "oxygens_on_one_Si": 8, "O_O_bonds": 0}, "structure_from_the_learned_potentials": {"cell_angstrom": [10.5, 10.5, 28.0], "elements": "Si O O Si O O O O O O O O O O Si O O O O Si O Si O Si O O O Si O O Si O Si Si O O O O O Si O O Si Si Si Si Si O O O O O O Si Si O O O Si Si Si Si O O O O O O Si Si O O O O Hf O O Hf Hf O O Hf O O O O O Hf Hf O O Hf Hf O O Hf O O O O O Hf O O O Hf Hf Hf O O Hf O O O Hf O O O O O O O O Hf O Hf Hf Hf Hf O O O O O O O O Hf Hf Hf Hf O O O O O O Mg Mg W O O O W O O", "tags": "100111110011010010000000101011011001100100010100000110010011110011111001221221222221111112221121211121212221121212221122112211212111221212221111111111111111", "positions_angstrom": [[4.921, 5.199, 9.859], [6.033, 1.217, 6.358], [3.886, 8.082, 8.673], [1.681, 4.984, 10.591], [3.381, 2.519, 12.822], [6.707, 4.959, 14.027], [10.346, 0.26, 9.83], [6.034, 4.094, 10.389], [4.447, 2.524, 8.084], [1.002, 2.716, 5.321], [1.476, 3.609, 11.421], [7.359, 1.906, 11.029], [8.086, 0.843, 8.043], [1.431, 7.877, 9.75], [3.244, 1.565, 8.614], [6.092, 9.52, 7.89], [1.445, 6.224, 11.661], [9.304, 9.105, 8.092], [6.905, 5.936, 6.086], [1.547, 9.244, 5.924], [5.449, 5.414, 8.336], [9.769, 4.477, 8.553], [0.288, 3.91, 7.453], [2.596, 6.413, 6.047], [7.074, 10.492, 12.994], [10.462, 9.365, 5.645], [7.974, 10.001, 10.382], [6.982, 0.121, 7.06], [3.539, 5.044, 13.867], [3.26, 4.938, 10.0], [2.14, 1.703, 5.935], [1.011, 1.34, 17.064], [4.736, 7.966, 11.43], [4.805, 9.402, 8.861], [7.857, 9.764, 5.991], [8.683, 3.591, 9.442], [3.15, 8.201, 11.723], [8.753, 5.523, 7.863], [1.642, 5.239, 5.449], [2.36, 2.261, 11.591], [5.622, 3.816, 6.185], [9.032, 7.354, 6.028], [8.516, 5.862, 6.299], [7.871, 0.509, 11.698], [4.952, 2.414, 6.533], [0.216, 0.046, 11.432], [9.152, 8.893, 6.457], [4.192, 6.049, 6.028], [2.104, 0.169, 5.383], [2.278, 7.878, 5.342], [9.487, 4.816, 5.438], [3.02, 1.928, 10.153], [0.581, 8.985, 11.833], [5.515, 5.344, 6.7], [2.284, 7.912, 8.425], [5.215, 9.208, 10.454], [2.138, 6.531, 7.602], [2.01, 1.713, 7.572], [8.93, 10.335, 9.09], [1.63, 7.825, 11.353], [7.917, 4.005, 13.522], [7.546, 3.469, 10.632], [3.814, 0.082, 8.451], [1.738, 9.137, 7.528], [0.402, 5.078, 9.591], [9.429, 0.599, 12.244], [5.124, 6.547, 10.737], [1.55, 3.372, 14.522], [3.192, 3.467, 14.175], [0.465, 4.179, 5.863], [3.65, 2.209, 5.586], [5.389, 7.815, 12.924], [7.277, 10.121, 22.613], [2.029, 3.11, 22.63], [5.163, 10.416, 17.285], [2.03, 10.114, 22.618], [4.473, 6.607, 22.679], [7.334, 8.284, 18.556], [5.902, 3.11, 21.139], [9.717, 3.114, 22.676], [7.277, 3.117, 22.606], [0.657, 10.115, 21.146], [9.718, 6.617, 22.67], [1.205, 5.143, 16.637], [3.184, 9.841, 17.98], [6.176, 3.391, 18.946], [9.702, 6.698, 15.592], [2.321, 1.303, 18.529], [7.947, 4.239, 18.669], [2.029, 6.617, 22.629], [4.473, 3.105, 22.674], [0.659, 3.116, 21.155], [7.923, 5.828, 15.855], [8.191, 4.206, 11.94], [10.042, 4.864, 20.861], [5.112, 6.266, 14.357], [2.066, 8.362, 20.667], [3.907, 4.748, 17.894], [3.123, 7.017, 18.328], [6.068, 9.986, 18.984], [7.314, 8.364, 20.662], [0.612, 5.399, 14.844], [10.04, 8.366, 20.855], [8.1, 6.359, 17.882], [2.068, 4.867, 20.674], [8.572, 8.365, 22.244], [3.321, 1.357, 22.252], [5.362, 3.294, 17.015], [6.424, 1.557, 16.694], [7.315, 4.872, 20.658], [1.684, 8.483, 18.49], [4.472, 10.107, 22.677], [7.506, 3.994, 16.751], [9.718, 10.115, 22.67], [8.568, 1.365, 22.241], [7.312, 1.365, 20.655], [9.217, 4.549, 14.406], [5.61, 5.384, 16.331], [10.041, 1.368, 20.857], [4.786, 1.358, 20.855], [5.805, 6.584, 19.024], [4.185, 2.996, 15.352], [4.791, 4.861, 20.864], [3.321, 8.357, 22.252], [4.123, 1.733, 17.797], [1.972, 5.029, 18.466], [8.569, 4.864, 22.244], [7.454, 0.922, 15.056], [5.903, 10.111, 21.144], [1.446, 3.154, 18.982], [6.024, 10.016, 15.431], [0.746, 10.271, 19.048], [2.065, 1.37, 20.667], [4.789, 8.358, 20.861], [6.829, 7.24, 15.063], [7.279, 6.616, 22.623], [1.444, 0.972, 11.917], [0.66, 6.615, 21.152], [5.908, 6.611, 21.149], [3.324, 4.858, 22.257], [9.649, 0.907, 17.894], [0.792, 6.652, 19.056], [9.236, 1.153, 15.933], [9.111, 2.669, 18.624], [0.609, 8.62, 16.794], [5.685, 8.244, 17.3], [7.546, 2.505, 13.916], [0.638, 1.57, 15.165], [6.78, 8.831, 14.012], [0.083, 8.61, 15.048], [8.61, 9.674, 18.037], [1.077, 7.322, 14.144], [3.987, 7.156, 15.815], [4.694, 6.608, 17.468], [0.866, 10.142, 14.594], [8.892, 9.091, 14.658]]}, "structure_after_r2SCAN": {"cell_angstrom": [10.5, 10.5, 28.0], "elements": "Si O O Si O O O O O O O O O O Si O O O O Si O Si O Si O O O Si O O Si O Si Si O O O O O Si O O Si Si Si Si Si O O O O O O Si Si O O O Si Si Si Si O O O O O O Si Si O O O O Hf O O Hf Hf O O Hf O O O O O Hf Hf O O Hf Hf O O Hf O O O O O Hf O O O Hf Hf Hf O O Hf O O O Hf O O O O O O O O Hf O Hf Hf Hf Hf O O O O O O O O Hf Hf Hf Hf O O O O O O Mg Mg W O O O W O O", "tags": "100111110011010010000000101011011001100100010100000110010011110011111001221221222221111112221121211121212221121212221122112211212111221212221111111111111111", "positions_angstrom": [[4.89, 5.221, 9.849], [6.033, 1.217, 6.358], [3.886, 8.082, 8.673], [1.653, 5.02, 10.571], [3.43, 2.624, 12.716], [6.798, 5.104, 13.859], [10.367, 0.327, 9.768], [5.997, 4.113, 10.369], [4.447, 2.524, 8.084], [1.002, 2.716, 5.321], [1.435, 3.627, 11.361], [7.331, 1.944, 10.917], [8.086, 0.843, 8.043], [1.438, 7.848, 9.752], [3.244, 1.565, 8.614], [6.092, 9.52, 7.89], [1.398, 6.239, 11.673], [9.304, 9.105, 8.092], [6.905, 5.936, 6.086], [1.547, 9.244, 5.924], [5.449, 5.414, 8.336], [9.769, 4.477, 8.553], [0.288, 3.91, 7.453], [2.596, 6.413, 6.047], [7.066, 10.608, 12.888], [10.462, 9.365, 5.645], [8.01, 10.017, 10.355], [6.982, 0.121, 7.06], [3.542, 5.205, 13.662], [3.229, 4.974, 9.984], [2.14, 1.703, 5.935], [1.068, 1.568, 16.847], [4.704, 8.004, 11.386], [4.805, 9.402, 8.861], [7.857, 9.764, 5.991], [8.668, 3.556, 9.354], [3.124, 8.239, 11.688], [8.753, 5.523, 7.863], [1.642, 5.239, 5.449], [2.362, 2.313, 11.55], [5.622, 3.816, 6.185], [9.032, 7.354, 6.028], [8.516, 5.862, 6.299], [7.884, 0.589, 11.608], [4.952, 2.414, 6.533], [0.221, 0.123, 11.373], [9.152, 8.893, 6.457], [4.192, 6.049, 6.028], [2.104, 0.169, 5.383], [2.278, 7.878, 5.342], [9.487, 4.816, 5.438], [3.026, 1.959, 10.13], [0.538, 9.052, 11.755], [5.515, 5.344, 6.7], [2.284, 7.912, 8.425], [5.218, 9.241, 10.438], [2.138, 6.531, 7.602], [2.01, 1.713, 7.572], [8.954, 10.354, 9.064], [1.594, 7.853, 11.368], [8.006, 4.141, 13.369], [7.525, 3.505, 10.542], [3.814, 0.082, 8.451], [1.738, 9.137, 7.528], [0.369, 5.123, 9.583], [9.436, 0.721, 12.156], [5.09, 6.571, 10.723], [1.588, 3.537, 14.336], [3.222, 3.632, 14.021], [0.465, 4.179, 5.863], [3.65, 2.209, 5.586], [5.403, 7.922, 12.845], [7.356, 10.364, 22.387], [2.108, 3.353, 22.405], [5.189, 10.634, 17.094], [2.109, 10.358, 22.392], [4.552, 6.85, 22.454], [7.397, 8.52, 18.332], [5.981, 3.353, 20.913], [9.796, 3.357, 22.451], [7.356, 3.36, 22.381], [0.736, 10.358, 20.921], [9.798, 6.86, 22.444], [1.353, 5.39, 16.362], [3.226, 10.073, 17.758], [6.258, 3.621, 18.739], [9.806, 6.874, 15.328], [2.373, 1.54, 18.312], [8.025, 4.484, 18.46], [2.108, 6.86, 22.403], [4.552, 3.348, 22.448], [0.738, 3.36, 20.93], [8.03, 6.016, 15.658], [8.229, 4.294, 11.773], [10.121, 5.108, 20.635], [5.168, 6.36, 14.219], [2.144, 8.606, 20.441], [3.966, 4.968, 17.716], [3.201, 7.255, 18.145], [6.134, 10.219, 18.765], [7.393, 8.608, 20.436], [0.72, 5.606, 14.576], [10.119, 8.609, 20.629], [8.19, 6.582, 17.661], [2.148, 5.11, 20.448], [8.651, 8.608, 22.018], [3.4, 1.601, 22.026], [5.438, 3.492, 16.847], [6.471, 1.764, 16.483], [7.394, 5.116, 20.432], [1.746, 8.711, 18.278], [4.551, 10.35, 22.451], [7.61, 4.193, 16.548], [9.797, 10.358, 22.444], [8.647, 1.608, 22.015], [7.391, 1.609, 20.429], [9.329, 4.696, 14.182], [5.692, 5.563, 16.176], [10.12, 1.611, 20.631], [4.865, 1.601, 20.63], [5.896, 6.783, 18.81], [4.234, 3.217, 15.19], [4.87, 5.104, 20.638], [3.4, 8.6, 22.027], [4.181, 1.966, 17.618], [2.03, 5.259, 18.23], [8.648, 5.108, 22.018], [7.508, 1.064, 14.889], [5.982, 10.354, 20.918], [1.508, 3.393, 18.747], [6.054, 10.185, 15.283], [0.801, 10.503, 18.823], [2.144, 1.613, 20.441], [4.868, 8.602, 20.636], [6.886, 7.386, 14.909], [7.358, 6.859, 22.397], [1.461, 1.018, 11.879], [0.739, 6.859, 20.926], [5.987, 6.854, 20.924], [3.403, 5.101, 22.031], [9.715, 1.145, 17.698], [0.854, 6.88, 18.825], [9.283, 1.361, 15.75], [9.2, 2.921, 18.418], [0.653, 8.818, 16.587], [5.726, 8.451, 17.114], [7.628, 2.64, 13.746], [0.647, 1.785, 14.965], [6.778, 8.971, 13.901], [0.136, 8.815, 14.846], [8.66, 9.911, 17.818], [1.168, 7.558, 13.916], [4.049, 7.314, 15.62], [4.756, 6.81, 17.284], [0.909, 10.352, 14.413], [8.928, 9.28, 14.51]]}, "run_times": ["melt and quench of 2 cells with the learned potential PET-MAD, 64 runs (156 atoms): 2,168 to 6,032 s each on 4 vCPUs (AMD EPYC, Intel Xeon).", "r²SCAN relaxation, 128 runs (156 atoms): 76 to 901 s each on 16 vCPUs (AMD EPYC, Intel Xeon).", "HSE06 single point, 4 runs (156 atoms): 387 to 695 s each on 16 vCPUs (AMD EPYC)."]}